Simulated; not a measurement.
{"capacitor": "A film of polar (Pca2₁) ZrO₂ (111), 6 cation planes thick, at the polar bulk's lattice, between W(111) electrodes", "model": "It's a periodic stack at 0 K, which starts as one domain with abrupt, coherent interfaces, though the search may move their outermost anions. One slab of the electrode joins the film's top to the next image's bottom, which shorts the capacitor. The cell's area is 45.7 Å², each plane has 4 of the film's cations, and the electrodes are strained onto it. Unless a change is named, the film starts stoichiometric, with each face ending in a whole plane of O, one for each outermost cation. Its polar axis is at about 55° to its normal. Polarisation is counted from the cubic fluorite's, with every O kept between its two planes of cations.", "method": "Plane-wave PAW DFT in VASP 6.6.1 at 520 eV, with 4 irreducible k-points, Gaussian smearing of 0.15 eV and no spin. For each face the learned potential PET-MAD proposed structures, from a basin-hopping search of the registry and the outermost atoms' places, at one orientation of the electrode. Where it found several low ones, they were ranked by three DFT steps each, in a film of 4 cation planes whose middle was held as in the bulk. The whole stack's atoms and its third cell vector were then relaxed in r²SCAN+rVV10, with PET-MAD proposing the steps. Every other method is a single point on that structure. A barrier is the distance from the Fermi level to the film's band edge, extrapolated to its outermost cations along the straight line of the electrostatic potential at its middle's atoms, whose slope is the field. In a polar (001) fluorite that line is fitted with a tail from each face, which falls to 31% a plane, so its field is the one that the middle would have without the faces' distortions. r²SCAN+rVV10's edges are those of a crystal that repeats the film's middle, on a Γ-centred mesh and without spin–orbit coupling. Each other method's edges are those, moved by its difference from r²SCAN+rVV10 in the bulk. r²SCAN+rVV10, PBEsol, LDA and RPBE, whose gaps are too small, are each self-consistent in the whole stack, as is TASK, whose gap is wider. The values with HSE06's edges keep r²SCAN+rVV10's potential and Fermi level in the stack. The polarisation is the Berry phase of the crystal that repeats the middle, and the displacement field adds the electrons' response to the film's field, by PBEsol's optical permittivity. A layer's offset is null where it lacks a fifth or more of the bulk's anions. A contact is a pair within 1.2 times the sum of its covalent radii, and isn't a bond where anions lie between two metals.", "known_errors": "These ideal interfaces miss our marks against measured ones, which are rough, oxidised and full of defects. Our 52 barriers with HSE06's edges are a mean of 0.6 eV (28%) off, counting three that we couldn't calculate as wholly wrong, and their changes between electrodes 0.47 eV (94%), with 71% of signs right. In GaN the Fermi level always came out too near the valence band, by up to 1.2 eV. In our own tests, HSE06 in the whole stack differed from its edges alone by a mean of 0.15 eV, and by up to 0.7 (25%). An electrode twice as thick moved two stacks' barriers by up to 0.07 eV (3%), and Quantum ESPRESSO matched VASP's PBEsol barriers to a mean of 0.01 eV (under 1%). The barriers' changes on switching also miss our mark. Eight are a mean of 0.7 eV (130%) from measured ones, which is worse than guessing no change. SrRuO₃'s screening length on BaTiO₃ is 2.1 and 3.4 times two measured ones. An electrode twice as thick moved two stacks' changes by 0.05 eV (14 and 10%). Faces of nearly the same energy can have very different barriers, and the search can miss a lower one. Between HfO₂, Hf₀.₅Zr₀.₅O₂ and ZrO₂ on one electrode, beyond the usual shift between those films, 30% of the barriers differed by over 0.25 eV (14% of their mean), and the worst by 2.5 eV, which can reverse the change on switching. So such a difference may come from the face that was found, and not from the film or electrode.", "numerical_checks": "The relaxation took 6 DFT points, and left a largest force of 0.025 eV/Å. A single point with spin ended with no moment over 0.05 µB. A finer k-mesh moves PBEsol's barriers by up to 0.016 eV (0.4% of its gap), and the voltage across the film from 0.152 to 0.154 V (by 2%).", "doubts": ["The electrode is strained by up to 7.2%."], "the_film's_bulk": {"lattice": "stress-free", "atoms_in_its_cell": 12, "that_cell's_r²SCAN+rVV10_edges_A": [5.269, 5.059, 5.081], "angles_deg": [90.0, 90.0, 90.0], "gaps_eV": {"r²SCAN+rVV10": 4.39, "PBEsol": 3.83, "LDA": 3.79, "RPBE": 3.93, "TASK": 5.1, "HSE06": 5.53}, "the_polar_phase's_r²SCAN+rVV10_polarisation_across_the_film_uC_per_cm2": 31.7, "its_PBEsol_optical_permittivity": 5.53}, "the_electrodes": {"crystal": "bcc W", "face": "W(111)", "r²SCAN+rVV10_bulk_a_b_c_A": [3.153, 3.153, 3.153], "principal_strains_to_fit_the_film_percent": [-4.7, -7.2], "atomic_planes": 9, "atoms_in_its_first_plane": {"W": 3}}, "on_switching": {"about": "The downward state is the upward one inverted. Each polarity has its own lowest interfaces, so these include any change in their bonding or registry, which a real electrode may not follow. The effective screening length is ε₀ times the barrier's change over the displacement field's, and is negative where that bonding outweighs the imperfect screening.", "either_electrode": {"electron_barrier_with_the_polarisation_pointing_away_less_towards_it_eV": {"r²SCAN+rVV10": -0.17, "PBEsol": -0.15, "LDA": -0.16, "RPBE": -0.16, "TASK": -0.17, "the_methods_agree_in_sign": "yes", "PBEsol_on_a_finer_k-mesh": -0.15}, "r²SCAN+rVV10_effective_screening_length_A": -0.021}}, "polarised_upwards": {"outcome": "It stays polar, with 110% of the bulk's polarisation across its middle.", "between_the_outermost_cation_planes_A": 14.79, "barriers_at_the_bottom_and_top_eV": {"HSE06's edges on r²SCAN+rVV10's line-up": {"for_electrons": [1.26, 1.43], "for_holes": [4.3, 4.14]}, "r²SCAN+rVV10": {"for_electrons": [0.85, 1.02], "for_holes": [3.58, 3.41]}, "PBEsol": {"for_electrons": [0.68, 0.83], "for_holes": [3.18, 3.03]}, "LDA": {"for_electrons": [0.65, 0.8], "for_holes": [3.18, 3.02]}, "RPBE": {"for_electrons": [0.72, 0.88], "for_holes": [3.24, 3.09]}, "TASK": {"for_electrons": [1.09, 1.26], "for_holes": [4.05, 3.88]}, "PBEsol_on_a_finer_k-mesh": {"for_electrons": [0.67, 0.82], "for_holes": [3.2, 3.04]}}, "upward_field_in_the_film_MV_per_cm": {"r²SCAN+rVV10": 1.1, "PBEsol": 1.0, "LDA": 1.1, "RPBE": 1.1, "TASK": 1.1}, "r²SCAN+rVV10_in_the_middle": {"upward_polarisation_of_its_structure_at_no_field_uC_per_cm2": 34.8, "upward_displacement_field_uC_per_cm2": 35.4, "strain_across_the_film_percent": -0.2}, "r²SCAN+rVV10_cation_planes_from_the_bottom": {"height_A": [0.0, 2.96, 5.92, 8.88, 11.84, 14.79], "cations'_offset_above_their_layer's_anions_A": [0.2, 0.18, 0.18, 0.18, 0.19, 0.25], "that_offset_in_the_bulk_A": [0.17, 0.17, 0.17, 0.17, 0.17, 0.17], "states_at_the_Fermi_level_per_eV_and_cation": [0.086, 0.0049, 0.00033, 0.00038, 0.0061, 0.11], "nearest_phase_of_each_layer": ["polar upwards", "polar upwards", "polar upwards", "polar upwards", "polar upwards", "polar upwards, but distorted"], "cations'_mean_Bader_charge_e": [2.53, 2.68, 2.68, 2.68, 2.68, 2.47]}, "r²SCAN+rVV10_interfaces": {"bottom": {"outermost_cations_to_the_electrode's_first_plane_A": 2.61, "that_plane's_buckling_A": 0.2, "outermost_non-metals'_heights_beyond_those_cations_A": {"O": [0.7, 0.73, 0.79, 1.33]}, "contacts_from_the_film_to_the_electrode": [{"pair": "O–W", "per_nm2": 13.1, "shortest_and_mean_A": [1.95, 2.18]}, {"pair": "Zr–W", "per_nm2": 24.1, "shortest_and_mean_A": [2.87, 3.47]}], "Bader_charge_of_the_electrode's_nearer_half_e_per_nm2": 2.42, "outermost_non-metals'_mean_Bader_charges_e": {"O": -1.3}, "search": "PET-MAD relaxed 192 structures, and DFT tried 4. In J/m² over the chosen one they had 0.00, 0.05, 0.14, 0.05 in r²SCAN+rVV10, roughly, and 0.00, 0.00, 0.01, 0.03 on PET-MAD."}, "top": {"outermost_cations_to_the_electrode's_first_plane_A": 2.63, "that_plane's_buckling_A": 0.09, "outermost_non-metals'_heights_beyond_those_cations_A": {"O": [-0.31, 0.6, 0.71, 0.81]}, "contacts_from_the_film_to_the_electrode": [{"pair": "O–W", "per_nm2": 6.6, "shortest_and_mean_A": [1.98, 2.0]}, {"pair": "Zr–W", "per_nm2": 28.4, "shortest_and_mean_A": [3.07, 3.52]}], "Bader_charge_of_the_electrode's_nearer_half_e_per_nm2": 0.05, "outermost_non-metals'_mean_Bader_charges_e": {"O": -1.32}, "search": "PET-MAD relaxed 192 structures, and DFT tried 3. In J/m² over the chosen one they had 0.00, 0.23, 0.35 in r²SCAN+rVV10, roughly, and 0.00, 0.17, 0.18 on PET-MAD."}}, "r²SCAN+rVV10_structure": {"formula": "O48Zr24W27", "cell_A": [[-3.504, 6.256, 0.0], [-7.305, 0.0, 0.0], [0.06, -2.414, 27.693]], "only_these_atoms_are_printed": "those from 0.7 Å inside the outermost cations' planes to 3.7 Å outside", "atoms_x_y_z_A": "W -0.13 0.07 -3.64; W -3.78 2.19 -3.56; W -7.36 4.27 -3.38; W -1.34 2.00 -2.70; W -5.12 0.19 -2.64; W -4.75 4.38 -2.50; O -8.04 4.75 -1.33; O -1.19 1.63 -0.79; O -3.45 4.20 -0.73; O -5.57 1.02 -0.70; O -5.56 5.20 -0.44; Zr -3.53 6.21 -0.22; Zr -5.21 3.04 0.00; Zr -7.27 6.19 0.04; Zr -9.07 3.35 0.18; O -3.45 1.96 0.56; O -5.01 5.52 14.21; O -8.64 3.57 14.48; Zr -6.80 4.32 14.56; Zr -3.26 4.18 14.80; Zr -0.96 1.23 14.80; Zr -4.87 1.34 15.01; O -10.02 6.19 15.39; O -2.86 1.89 15.50; O -5.18 3.44 15.61; W -9.70 5.98 17.37; W -2.48 1.84 17.44; W -5.90 3.82 17.45; W -7.22 5.96 18.23; W -7.31 1.82 18.29; W -3.54 3.94 18.39"}}, "run_times": ["r²SCAN+rVV10 relaxation of the film's bulk crystal in VASP (12 atoms): 715 s on 32 vCPUs (AMD EPYC).", "r²SCAN+rVV10, PBEsol, LDA, RPBE, TASK band edges of the film's bulk crystal in VASP (12 atoms): 106 s on 32 vCPUs (AMD EPYC).", "HSE06 band edges of the film's bulk crystal in VASP (12 atoms): 2,530 s on 32 vCPUs (AMD EPYC).", "r²SCAN+rVV10 Berry phases and PBEsol optical permittivity of the film's bulk crystal in VASP (12 atoms): 964 s on 32 vCPUs (AMD EPYC).", "r²SCAN+rVV10 relaxation of an electrode's bulk crystal in VASP (2 atoms): 181 s on 16 vCPUs (AMD EPYC).", "search for an interface's structure with the learned potential PET-MAD, 2 runs (63 atoms): 512 to 524 s each on 32 vCPUs (AMD EPYC).", "first relaxation of a capacitor with the learned potential PET-MAD, 7 runs (75 to 99 atoms): 15 to 27 s each on 8 vCPUs (AMD EPYC, Intel Xeon).", "r²SCAN+rVV10 relaxation of a capacitor in VASP, with steps from PET-MAD, 7 runs (75 to 99 atoms): 819 to 1,479 s each on 32 vCPUs (AMD EPYC, Intel Xeon).", "r²SCAN+rVV10 single point of a capacitor in VASP, with Bader charges by critic2 (99 atoms): 442 s on 32 vCPUs (AMD EPYC).", "PBEsol, LDA, RPBE single points of a capacitor in VASP (99 atoms): 728 s on 32 vCPUs (AMD EPYC).", "PBEsol single point of a capacitor in VASP (99 atoms): 837 s on 32 vCPUs (AMD EPYC).", "r²SCAN+rVV10 single point of a capacitor with spin in VASP (99 atoms): 1,426 s on 32 vCPUs (AMD EPYC).", "TASK single point of a capacitor in VASP (99 atoms): 711 s on 32 vCPUs (Intel Xeon).", "r²SCAN+rVV10 band edges and Berry phase of a crystal that repeats the film's middle in VASP (12 atoms): 87 s on 32 vCPUs (AMD EPYC)."]}